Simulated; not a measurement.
{"material": "P6₃/mcm Hf₅Ge₃(10-10) on Fm-3m Co₂FeAl(110)", "family": "joints between two conductors", "design": {"substrate": "Co2FeAl", "film": "Hf5Ge3", "fit": 1}, "method": "One abrupt interface between two stoichiometric slabs in vacuum, at 0 K, with the film strained to the substrate. Indices are on the axes of each space group's standard setting. Each crystal was relaxed beforehand in r²SCAN+rVV10 in VASP. The learned potential PET-MAD ranked its faces and endings, and with D3 chose the arrangement, and but for magnetic metals and some other magnets set the film's thinning and inner displacements and each slab's far face, which DFT holds as they are. r²SCAN+rVV10 in our DFT code (PAW, 480 eV, dipole correction) relaxed up to 6 Å on each side of the interface, and the same atoms of each slab alone, for up to three pairs of endings. The values are those of the pair with the highest work of separation less the cost of its two cuts, which is the potential's less what the bare slabs gain in DFT.", "check_against_measurements": {"summary": "The works were compared with published values for 30 pairs. The 6 pairs of solid elements, whose values rest on estimated surface energies, were 0.27 J/m² off (root mean square), but the 24 of a metal on a carbide, nitride or boride, mostly measured as liquid drops and then raised by 28% (the median by which the solid metals' calculated surface energies exceed their liquids' measured surface tensions), were 1.3 J/m² too high on average, and their differences hardly beat predicting none (1.15 against 1.26 J/m²). The work functions of 41 faces, nearly all of elements, were 0.31 eV off, and 0.11 eV too low on average. Works between other compounds, and the distance, are unchecked. About a fifth of the library was added after this comparison: most of its magnets, ordered alloys and semimetals, every crystal of over 24 atoms, and those with Pr, Nd or a noble gas.", "properties": {"work of separation": {"bar": "missed, with an error in a change of 1.18 J/m², against a bar of 0.45 and 1.44 for predicting no change", "least_change_taken_as_resolved": "1.45 J/m²"}, "contact potential": {"bar": "missed, with an error in a change of 0.41 eV, against a bar of 0.30 and 0.82 for predicting no change", "least_change_taken_as_resolved": "0.45 eV"}}}, "warnings": ["Nothing tests how far the two crystals would react in time, or whether this interface could be grown. Other faces, endings or oxygen contents can give very different values."], "substrate": {"formula": "Co2FeAl", "space_group": "Fm-3m", "lattice_lengths_A": [5.644, 5.644, 5.644], "face": "(110)", "cells_in_the_ending": 1, "outer_planes_before_relaxing": "Co₂FeAl, Co₂FeAl at 2.0 Å", "on_the_relaxed_bare_face": "each element's outermost atom lies at a depth of 0.0 Å for Al, 0.1 Å for Co and 0.1 Å for Fe", "bare_work_function_eV": 4.85}, "film": {"formula": "Hf5Ge3", "space_group": "P6_3/mcm", "lattice_lengths_A": [7.929, 7.929, 5.502], "face": "(10-10)", "cells_in_the_ending": 1, "outer_planes_before_relaxing": "Hf₂, Hf₂ at 0.6 Å, Ge₂ at 0.9 Å, Ge₂ at 2.5 Å", "on_the_relaxed_bare_face": "each element's outermost atom lies at a depth of 0.0 Å for Hf and 0.3 Å for Ge", "note": "The lattice lengths are the unstrained crystal's, and the bare levels the strained film's.", "bare_work_function_eV": 3.71}, "fit": "1 cell of Hf₅Ge₃(10-10) on 2 of Co₂FeAl(110), with [0001] along [001], in 45.0 Å² and 80 atoms; the film is strained by +2.6% and +0.7% in the plane and −0.8% along its normal", "values": {"work_of_separation_J_per_m2": 3.99, "shortest_distance_across_A": 2.46, "contact_potential_eV": -1.14}, "standard_errors": {"work_of_separation_J_per_m2": 0.05, "contact_potential_eV": 0.39}, "definitions": {"work_of_separation_J_per_m2": "The energy to part the interface into two relaxed slabs, with the film still strained.", "shortest_distance_across_A": "The shortest distance between an atom of the substrate and one of the film.", "contact_potential_eV": "The film's work function less the substrate's, on the bare faces that join.", "standard_errors": "Rough allowances for tied endings, a field in a slab, charge in r²SCAN's bands or a semimetal's gap on the k-mesh. They aren't statistical, and leave out the method's own error."}, "search": ["the learned potential PET-MAD, with D3's dispersion, relaxed 30 placings of 3 pairs of endings, and has a work of separation of 4.11 J/m² for this one", "Co₂FeAl ends, before relaxing and in one cell of its face, in Co₂FeAl, Co₂FeAl at 2.0 Å", "Hf₅Ge₃ ends, before relaxing and in one cell of its face, in Hf₂, Hf₂ at 0.6 Å, Ge₂ at 0.9 Å, Ge₂ at 2.5 Å", "the potential has no spin, and was given Ni in place of Co and Cr in place of Fe", "in the search, ferromagnetic Co₂FeAl kept its bulk's structure throughout"], "other_endings": ["in the same DFT with Hf₅Ge₃ ending in Ge₂, Hf₂ at 0.4 Å, Hf₂ at 0.9 Å, Hf₂Ge₂ at 2.7 Å, which ranks 0.09 J/m² behind: contact potential −0.35 eV and work of separation 3.89 J/m², with a bare work function of 4.50 eV for Hf₅Ge₃ and Ge–Co nearest across (its joined cell's furthest atom, of Hf, moved 0.34 Å)", "in the same DFT with Hf₅Ge₃ ending in Hf₂Ge₂, Hf₂ at 1.7 Å, Hf₂ at 2.3 Å, Ge₂ at 2.7 Å, which ranks 0.61 J/m² behind: contact potential −1.04 eV and work of separation 3.40 J/m², with a bare work function of 3.82 eV for Hf₅Ge₃ and Hf–Co nearest across (its joined cell's furthest atom, of Co, moved 0.22 Å)", "another pair of endings ties with the first, in this ranking or in the potential's alone, so its values could have come first"], "bonding": "shortest distance across 2.46 Å (Hf–Co, the film's atom first); contacts within 1.17 times their covalent radii and 0.7 Å of both atoms' shortest: Hf–Co 13.3 per nm² at 2.46–2.69 Å, Hf–Fe 8.9 per nm² at 2.75–3.10 Å, Hf–Al 8.9 per nm² at 2.81–3.10 Å", "structure": {"cell_A": [[0.0, 5.644, 0.0], [-7.981, 0.0, 0.0], [0.0, 0.0, 38.4]], "symbols": "Co Co Fe Al Co Co Fe Al Co Co Fe Al Co Co Fe Al Co Co Fe Al Co Co Fe Al Co Co Fe Al Co Co Fe Al Co Co Fe Al Co Co Fe Al Co Co Fe Al Co Co Fe Al Hf Hf Ge Ge Hf Hf Hf Hf Ge Ge Ge Ge Hf Hf Hf Hf Hf Hf Ge Ge Hf Hf Hf Hf Ge Ge Ge Ge Hf Hf Hf Hf", "substrate_atoms": 48, "positions_from_the_learned_potential_A": [[-3.99, 4.23, 7.25], [-3.99, 1.41, 7.25], [-2.0, 2.82, 7.25], [-2.0, 0.0, 7.25], [-2.0, 1.41, 9.25], [-2.0, 4.23, 9.25], [-3.99, 0.0, 9.25], [-3.99, 2.82, 9.25], [-3.99, 4.23, 11.24], [-3.99, 1.41, 11.24], [-2.0, 2.82, 11.24], [-2.0, 0.0, 11.24], [-2.0, 1.41, 13.24], [-2.0, 4.23, 13.24], [-3.99, 0.0, 13.24], [-3.99, 2.82, 13.24], [-3.99, 4.23, 15.23], [-3.99, 1.41, 15.23], [-2.0, 2.82, 15.23], [-2.0, 0.0, 15.23], [-2.0, 1.41, 17.23], [-2.0, 4.23, 17.23], [-3.99, 0.0, 17.23], [-3.99, 2.82, 17.23], [0.0, 4.23, 7.25], [0.0, 1.41, 7.25], [-5.99, 2.82, 7.25], [-5.99, 0.0, 7.25], [-5.99, 1.41, 9.25], [-5.99, 4.23, 9.25], [0.0, 0.0, 9.25], [0.0, 2.82, 9.25], [0.0, 4.23, 11.24], [0.0, 1.41, 11.24], [-5.99, 2.82, 11.24], [-5.99, 0.0, 11.24], [-5.99, 1.41, 13.24], [-5.99, 4.23, 13.24], [0.0, 0.0, 13.24], [0.0, 2.82, 13.24], [0.0, 4.23, 15.23], [0.0, 1.41, 15.23], [-5.99, 2.82, 15.23], [-5.99, 0.0, 15.23], [-5.99, 1.41, 17.23], [-5.99, 4.23, 17.23], [0.0, 0.0, 17.23], [0.0, 2.82, 17.23], [-7.81, 4.27, 31.06], [-4.2, 1.45, 31.05], [-5.06, 4.26, 31.15], [-6.96, 1.45, 31.15], [-3.0, 4.27, 29.46], [-1.04, 1.45, 29.46], [-6.01, 0.03, 28.86], [-6.01, 2.85, 28.85], [-3.57, 1.44, 28.47], [-0.46, 4.27, 28.47], [-4.44, 4.27, 26.97], [-7.57, 1.44, 26.97], [-2.01, 0.03, 26.58], [-2.01, 2.86, 26.59], [-5.01, 1.45, 26.02], [-7.0, 4.26, 26.02], [-3.97, 4.28, 24.3], [-0.06, 1.43, 24.3], [-1.13, 4.26, 24.3], [-2.9, 1.46, 24.3], [-7.05, 4.27, 22.56], [-4.97, 1.43, 22.56], [-2.02, 0.03, 22.03], [-2.02, 2.85, 22.0], [-7.48, 1.44, 21.7], [-4.53, 4.25, 21.7], [-0.43, 4.24, 19.98], [-3.61, 1.46, 19.99], [-6.01, 0.03, 19.63], [-6.01, 2.85, 19.61], [-0.94, 1.36, 19.42], [-3.1, 4.34, 19.42]], "relaxed_positions_A": [[-3.99, 4.23, 7.25], [-3.99, 1.41, 7.25], [-2.0, 2.82, 7.25], [-2.0, 0.0, 7.25], [-2.0, 1.41, 9.25], [-2.0, 4.23, 9.25], [-3.99, 0.0, 9.25], [-3.99, 2.82, 9.25], [-3.99, 4.23, 11.24], [-3.99, 1.41, 11.24], [-2.0, 2.82, 11.24], [-2.0, 0.0, 11.24], [-2.0, 1.41, 13.23], [-1.99, 4.23, 13.23], [-3.99, -0.0, 13.24], [-3.99, 2.83, 13.24], [-3.99, 4.24, 15.25], [-4.01, 1.41, 15.23], [-2.0, 2.82, 15.22], [-2.0, -0.0, 15.2], [-1.99, 1.39, 17.18], [-2.0, 4.25, 17.19], [-4.01, 0.05, 17.23], [-4.01, 2.76, 17.22], [0.0, 4.23, 7.25], [0.0, 1.41, 7.25], [-5.99, 2.82, 7.25], [-5.99, 0.0, 7.25], [-5.99, 1.41, 9.25], [-5.99, 4.23, 9.25], [0.0, 0.0, 9.25], [0.0, 2.82, 9.25], [0.0, 4.23, 11.24], [0.0, 1.41, 11.24], [-5.99, 2.82, 11.24], [-5.99, 0.0, 11.24], [-5.99, 1.41, 13.25], [-5.99, 4.23, 13.25], [0.0, 0.0, 13.24], [0.0, 2.82, 13.24], [0.02, 4.23, 15.23], [-0.0, 1.4, 15.25], [-5.99, 2.82, 15.24], [-5.99, 0.0, 15.25], [-6.05, 1.4, 17.32], [-5.92, 4.25, 17.32], [0.02, -0.05, 17.24], [0.02, 2.88, 17.21], [-7.81, 4.25, 31.08], [-4.2, 1.43, 31.07], [-5.05, 4.24, 31.17], [-6.96, 1.43, 31.17], [-2.99, 4.25, 29.48], [-1.03, 1.43, 29.48], [-6.0, 0.01, 28.88], [-6.0, 2.83, 28.87], [-3.57, 1.42, 28.49], [-0.46, 4.25, 28.49], [-4.44, 4.25, 26.99], [-7.57, 1.42, 26.99], [-2.01, 0.01, 26.6], [-2.01, 2.84, 26.61], [-5.01, 1.43, 26.04], [-7.0, 4.24, 26.04], [-3.97, 4.26, 24.32], [-0.05, 1.41, 24.33], [-1.12, 4.23, 24.33], [-2.9, 1.44, 24.32], [-7.05, 4.24, 22.57], [-4.96, 1.42, 22.58], [-2.01, 0.01, 22.03], [-2.01, 2.84, 22.03], [-7.5, 1.42, 21.7], [-4.51, 4.25, 21.7], [-0.45, 4.23, 20.01], [-3.58, 1.44, 20.03], [-6.0, 0.01, 19.61], [-6.0, 2.83, 19.59], [-0.94, 1.39, 19.4], [-3.09, 4.28, 19.4]], "largest_force_eV_per_A": 0.042}, "run_times": ["structure search with the learned potential PET-MAD and D3 (80 atoms): 124 s on 16 vCPUs (AMD EPYC).", "r²SCAN+rVV10 relaxation of a slab in our DFT code, 7 runs (32 to 80 atoms): 41 to 1,174 s each on 16 vCPUs (Intel Xeon).", "r²SCAN+rVV10 single point of a slab in our DFT code, 7 runs (32 to 80 atoms): 34 to 1,763 s each on 16 vCPUs (AMD EPYC, Intel Xeon)."]}